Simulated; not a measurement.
{"formula": "HfGeTe4", "space_group": "Cmc2_1", "property": "relaxed structure and formation energy", "method": {"name": "r²SCAN+rVV10", "program": "dft", "known_error": "On layered crystals in our tests, it missed measured formation enthalpies by 0.08 eV per atom and volumes by 1.9% on average. Its competing phases and elements may have used any of our builds. Put on one zero, their energies agreed within 0.13 meV per atom in nine of ten, but about one magnetic run in fifty ended in another state."}, "notes": ["A learned potential took the relaxation's first steps, and DFT finished it. No distortion of lower symmetry was looked for, except any that an order of spins or orbitals brings, so the crystal may be unstable against one.", "The values with spin–orbit coupling rest on a further run, with no atom moved. All the others leave it out.", "The hull is built from a list of measured and predicted phases of these elements, in the same method. Most of those were relaxed by a learned potential and then loosely by DFT, which in a few left the potential's cell as it was.", "In our tests the cohesive energies of 22 transition metals missed by 0.4 eV per atom on average, and a compound carries its elements' errors in proportion.", "A label such as Te1 counts that element's sites, in the structure's order.", "The formation energy is relative to hcp Hf, diamond Ge and trigonal Te.", "Our list of phases has no other structure of this formula, so none was compared.", "With spin–orbit coupling a gap in r²SCAN+rVV10 is usually too narrow, so it needn't be nearer the real one than the gap without."], "caution": "Some of these results are doubtful; see the notes after them.", "structure": {"cell": {"a": 3.996, "b": 16.154, "c": 11.028}, "sites": [["Hf", "4a", 0, 0.1531, 0], ["Ge", "4a", 0, 0.2716, 0.1893], ["Te", "4a", 0, 0.1208, 0.7276], ["Te", "4a", 0, 0.2231, 0.4237], ["Te", "4a", 0, 0.3982, 0.6869], ["Te", "4a", 0, 0.4805, 0.4696]], "relaxed_in": "r²SCAN+rVV10", "before_relaxation": {"source": "a measured one from the Crystallography Open Database", "space_group": "Cmc2_1", "cell": {"a": 3.98, "b": 15.953, "c": 10.973}, "sites": [["Hf", "4a", 0, 0.152, 0], ["Ge", "4a", 0, 0.2723, 0.1894], ["Te", "4a", 0, 0.1187, 0.728], ["Te", "4a", 0, 0.2223, 0.4241], ["Te", "4a", 0, 0.3987, 0.6885], ["Te", "4a", 0, 0.4833, 0.4713]]}}, "values": {"formation_energy_eV_per_atom": -0.534, "energy_above_hull_meV_per_atom": 0, "cohesive_energy_eV_per_atom": 3.99, "band_gap_eV": 0.49, "gap_is_direct": false, "least_direct_gap_eV": 0.56, "density_g_per_cm3": 7.11, "volume_Å3_per_atom": 29.66, "magnetic_order": "none", "formation_energy_with_spin_orbit_eV_per_atom": -0.526, "band_gap_with_spin_orbit_eV": 0.38, "least_direct_gap_with_spin_orbit_eV": 0.45, "dimensions_of_bonding": 2, "is_polar": true, "nearest_neighbours_Å": {"Ge–Te": 2.68, "Te–Te": 2.74, "Hf–Ge": 2.83}, "neighbours": {"Hf": "1 Ge at 2.83 Å and 7 Te at 2.95 to 3.05 Å", "Ge": "5 Te (2 at 2.68, 1 at 2.70 and 2 at 3.39 Å) and 1 Hf at 2.83 Å [2 more Te at 3.55 Å]", "Te1": "2 Ge at 2.68 Å (96° apart) and 1 Hf at 3.05 Å", "Te2": "1 Ge at 2.70 Å and 2 Hf at 2.95 Å", "Te3": "1 Te at 2.74 Å, 2 Hf at 2.99 Å and 2 Ge at 3.39 Å", "Te4": "1 Te at 2.74 Å and 2 Hf at 2.96 Å"}, "shortest_distances_of_other_pairs_Å": {"Hf–Hf": 4.0, "Ge–Ge": 4.0}, "lowest_mixture_of_other_formulas": [{"formula": "HfGeTe6", "space_group": "C2/m", "share_of_atoms": 0.444, "formation_energy_eV_per_atom": -0.4, "structure_is_by_analogy": true}, {"formula": "HfTe2", "space_group": "P-3m1", "share_of_atoms": 0.333, "formation_energy_eV_per_atom": -0.981, "structure_is_from": "the Materials Project"}, {"formula": "GeTe", "space_group": "R-3m", "share_of_atoms": 0.222, "formation_energy_eV_per_atom": -0.069, "structure_is_from": "Alexandria"}], "energy_above_that_mixture_meV_per_atom": -14}, "measured": ["Measured at 290 K: a = 3.980 Å, b = 15.953 Å and c = 10.973 Å (Jang and Yun, Acta Crystallographica E, 2008; COD 2218123). The relaxed volume is 2.2% larger. In the measured cell, the relaxed fractional coordinates put every atom within 0.05 Å of its measured place.", "The measured optical gap is 0.6 eV, assuming an indirect gap, at room temperature, from a Tauc plot of absorption, taken here to be of the form with space group Cmc2_1 (Wu et al., Advanced Functional Materials, 2026).", "Measured: density 7.35 g/cm³ (orthorhombic, 113 K, X-ray density).", "Measured: volume 29.03 Å³/atom (290 K, diffraction)."], "notes_on_the_results": {"notes": ["With a gap as narrow as this crystal's, r²SCAN+rVV10 can put the wrong valley lowest, as it does in Ge.", "Through its 7 Te, Hf shares faces with 2 Hf, edges with 3 Ge, and corners with 2 Ge. Through its 5 Te, Ge shares edges with 3 Hf and 2 Ge, and corners with 2 Hf.", "The strongest bonds, judged by their lengths, form layers, and the shortest contact between those is Te–Te at 3.68 Å.", "No moments survive from a start with parallel spins.", "The band gap is indirect, from the zone-boundary point k = (0, 1, 0) to the zone-boundary point k = (0, 0, 0.5). The least direct gap lies at the zone-boundary point k = (0, 1, 0). Here k is in the reciprocal axes of the conventional cell.", "In r²SCAN+rVV10, a gap as narrow as this crystal's is often half the real one, or less."]}, "run_times": {"relaxation_and_ground_state": ["r²SCAN+rVV10 single point, 3 runs (12 atoms): from 8 s (40 k-points) to 78 s (160 k-points) on 4 vCPUs, summing to 1.9 min.", "r²SCAN+rVV10 relaxation, 2 runs (12 atoms): 41 s (120 k-points, 2 steps) and 54 s (81 k-points, 8 steps) on 4 vCPUs.", "r²SCAN+rVV10 single point with band energies, 2 runs (12 atoms, 81 k-points): 28 s (bands at 8 k-points) and 61 s (bands at 99 k-points) on 4 vCPUs.", "r²SCAN+rVV10+SOC single point with band energies (12 atoms, 40 k-points, bands at 10 k-points): 34 s on 16 vCPUs (AMD EPYC).", "r²SCAN+rVV10+SOC single point with band energies (12 atoms, 40 k-points, with a search for the band edges over many further k-points): 5 s on one H100 GPU.", "Together these used 29 vCPU-minutes and 5 s of an H100."]}}